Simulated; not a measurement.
{"formula": "Cr2P", "space_group": "P-62m", "property": "optical response and colour of a metal", "method": {"name": "r²SCAN", "program": "dft", "known_error": "In our tests on 21 metals, its reflectance near 633 nm missed the measured one by 4 percentage points in the median, but by 19 to 28 in copper, TiN and AuAl₂, and in an earlier test by 38 in VN."}, "notes": ["The spectrum is that of independent particles, without local fields or spin–orbit coupling. The free electrons' damping isn't calculated, but taken as 0.1 eV. The transitions between bands are smeared by 0.1 eV, and their lifetimes, which would smooth peaks and dips, are left out.", "A reflectance is a flat surface's at normal incidence, and the colour is that of its mirror reflection in daylight. They and ε are means over polarisations. The film is free-standing and has that mean ε, and the sunlight is AM1.5G. The sphere is far smaller than the wavelength, and a value for a range is a mean over photon energy. The dip is the lowest clear local minimum from 390 to 750 nm, and its place is only rough.", "These are the figures of the magnetic order that is given, and can change much with that order. The plasma energy and colour can be far off if the moments are false.", "The lowest plasmon is taken as the first energy at which ε₁ rises through zero with an ε₂ under 2, or under 5 if that zero is sharp. The strongest peak of energy loss can lie far higher. Over 8 eV ε₁ often grazes zero, so the plasmon can be many eV wide, and another zero could have counted. Its energy hasn't been tested against measurement.", "The remaining notes are on the crystal's structure and ground state.", "r²SCAN can give a metal moments that are too large, or that the real one lacks, and can choose the wrong order.", "r²SCAN's large moments on Cr made several metals' volumes over 5% too large in our tests."], "values": {"unscreened_plasma_energy_of_free_electrons_eV": 2.99, "least_unscreened_plasma_energy_over_polarisations_eV": 1.71, "polarisation_of_plasmon_and_onset": "along c", "lowest_plasmon_eV": 20.43, "interband_onset_eV": null, "reflectance_percent": {"450 nm": 46, "550 nm": 48, "633 nm": 43, "650 nm": 43}, "permittivity_at_633_nm": {"ε1": 9.9, "ε2": 15}, "dip_in_reflectance": {"wavelength_nm": 650, "reflectance_percent": 43}, "interband_ε2": {"0.5 eV": 29, "0.75 eV": 37, "1 eV": 29, "1.25 eV": 21, "1.5 eV": 16, "2 eV": 15, "3 eV": 17, "5 eV": 8.3}, "colour_CIELAB": {"L*": 74, "a*": -3, "b*": 0, "C*": 3}, "sunlight_absorbed_by_an_opaque_piece_percent": 50, "daylight_through_a_10_nm_film_percent": 25, "width_of_hyperbolic_range_eV": 0.13, "absorption_of_a_small_sphere_in_water_um2_per_um3": {"400 to 700 nm": 12, "700 to 1350 nm": 6.0}, "mean_interband_ε2_from_800_to_2500_nm": 28}, "structure": {"cell": {"a": 6.232, "c": 3.53}, "sites": [["Cr", "3f", 0.3977, 0, 0], ["Cr", "3g", 0.7491, 0, 0.5], ["P", "1a", 0, 0, 0], ["P", "2d", "1/3", "2/3", 0.5]], "relaxed_in": "r²SCAN", "starting_structure": "a calculated one from the Alexandria database"}, "ground_state": {"method": "r²SCAN", "program": "dft", "energy_above_hull_meV_per_atom": 0, "magnetic_order": "ferrimagnetic"}, "notes_on_the_results": {"notes": ["The free electrons' plasma energy is 2.99 eV (1.7 across c and 4.6 along c). The plasmon is given for light polarised along c, where the crystal conducts best. That polarisation's ε₁ first rises through zero at 1.44 eV, but with an ε₂ of 16 that is too damped to count as a plasmon. The lowest zero that is sharp, or has little loss, is the plasmon at 20.43 eV.", "Up to 8 eV, the mean ε₂ of the transitions between bands has local peaks of 42 at 0.7 eV, 18 at 2.3 eV and 11 at 5.9 eV. For light polarised along c, the ε₂ of the transitions between bands is already over 1 at 0.3 eV, the lowest energy that is looked at, so no onset is given. A clear window, in which it stays under 1 just above the plasmon, is looked for only where the plasmon lies under 5 eV.", "At 633 nm, depending on the polarisation, it reflects 44% across c and 41% along c, a contrast of 3 points.", "Between 0.5 and 5 eV, a small sphere of it in water absorbs with its most prominent peak at 4.52 eV, where its cross-section for each volume is 48 μm² per μm³ and ε is −0.38 + 7.4i for the polarisation that absorbs most. The sphere's plasmon needs ε₁ near −3.5 and a small ε₂.", "From 0.32 eV to 0.45 eV the crystal is hyperbolic: ε₁ is negative for one polarisation and positive for another, and in both larger in size than ε₂. The loss matters least at 0.38 eV, where ε is 33 + 20i across c and −88 + 51i along c. Its lower end is set by the positive ε₁, and just beyond it ε is 21 + 22i across c. Its upper end is set by the negative ε₁, and just beyond it ε is −46 + 47i along c."]}, "run_times": {"this_property": ["r²SCAN single point with independent-particle optics (9 atoms, 896 k-points, 120 bands, k·p interpolation between the k-points, spin-polarised): 3.1 min on 4 vCPUs (AMD EPYC)."]}}